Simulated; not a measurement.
{"formula": "Ba2Cu2F7", "space_group": "P-1", "property": "infrared spectrum", "method": {"name": "PBEsol+U (U = 7 eV on Cu), from the harmonic vibrations at Γ and the Born charges", "program": "dft", "known_error": "In our tests of r²SCAN on 200 measured infrared and Raman lines of 41 crystals, half of the frequencies were within 1.6% and nine in ten within 7%, soft ones worst, but no intensity was compared with a measurement; none of those tests was on a magnet or was in PBEsol+U."}, "notes": ["By symmetry, the optical modes are 15Ag, seen in Raman spectra alone; and 15Au, seen in infrared spectra alone.", "Only a few kinds of bond are examined in naming a mode's motion, so it may also stretch others.", "The lines are at their harmonic, transverse frequencies, and a negative one is imaginary. Stability away from Γ wasn't calculated. Intensities are areas, averaged over directions and for a mole of the formula as it's written. A relative one has the largest as 100, and is null where symmetry forbids the line. Only the main shares of the kinetic energy are given.", "The remaining notes are on the crystal's structure and ground state.", "r²SCAN can choose the wrong magnetic order, or give one to a crystal that really has none."], "caution": "Some of these results are doubtful; see the notes after them.", "values": {"infrared_active_lines": 15, "strongest_line_cm-1": null}, "structure": {"cell": {"a": 4.972, "b": 6.151, "c": 6.78, "alpha": 66.16, "beta": 82.35, "gamma": 82.39}, "sites": [["Ba", "2i", 0.2486, 0.6157, 0.2322], ["Cu", "2i", 0.2353, 0.9962, 0.6401], ["F", "1a", 0, 0, 0], ["F", "2i", 0.0558, 0.7784, 0.5571], ["F", "2i", 0.3257, 0.297, 0.6411], ["F", "2i", 0.4785, 0.7509, 0.8307]], "relaxed_in": "r²SCAN", "starting_structure": "a calculated one from the Alexandria database"}, "ground_state": {"method": "r²SCAN", "program": "dft", "energy_above_hull_meV_per_atom": 135, "magnetic_order": "ferromagnetic", "kind_of_order_is_decided_in_this_method": false}, "notes_on_the_results": {"notes": ["In r²SCAN the gap is under 0.3 eV, so the crystal was relaxed again in PBEsol+U, with a U of 7 eV on Cu. These results are for that crystal, and the structure that is given is the one from which it began. The new cell is 0.9% smaller, and its gap on the k-mesh is 0.27 eV. In PBEsol+U the least direct gap is only 0.27 eV, under our limit of 0.3 eV, below which the response to a field may not be converged. So the spectrum's numbers are only as calculated, and the instability is unsure too. None but the number of lines counts as a value.", "The mode at 465i cm⁻¹ would give the strongest line if its frequency were real.", "The Born charges, as means over directions and each element's atoms, are 2.82 for Ba, 0.81 for Cu and −1.04 for F. A line's dipole needn't follow from the mean Born charges, since their principal values run from −0.54 to 1.88 for Cu and from −4.36 to 4.79 for F.", "An imaginary frequency means that in PBEsol+U the crystal would distort along that vibration. Moving the atoms along the vibration at 465i cm⁻¹ would lower the space group to P1.", "The highest longitudinal wave lies at 435 cm⁻¹.", "The remaining notes are on the crystal's structure and ground state.", "The magnetic order is undecided, since the lowest states are too close to rank with confidence.", "Without a U, the gap in r²SCAN of a compound with moments on an open d shell can be several times too narrow."]}, "run_times": {"this_property": ["PBEsol+U single point, 4 runs (11 atoms, spin-polarised): from 11 s (36 k-points, light settings) to 20 s (60 k-points) on 4 vCPUs (Intel Xeon), summing to 64 s.", "PBEsol+U single point, 2 runs (11 atoms, spin-polarised): 18 s (216 k-points) and 22 s (288 k-points) on 16 vCPUs (Intel Xeon).", "PBEsol+U search for the lowest filling of the orbitals, 2 runs (11 atoms, 18 k-points, spin-polarised, light settings): 11 to 44 s each on 4 vCPUs (Intel Xeon).", "PBEsol+U relaxation (11 atoms, 100 k-points, spin-polarised, 8 steps): 21 s on 16 vCPUs (Intel Xeon).", "PBEsol+U single point with band energies, 2 runs (11 atoms, 216 k-points, spin-polarised): 18 s (bands at 78 k-points) and 42 s (bands at 355 k-points) on 16 vCPUs (Intel Xeon).", "PBEsol+U DFPT Γ-point phonons, permittivity and Born charges with their ground state (11 atoms, 216 k-points, further k-points of its own for the field's response, spin-polarised): 8.5 min on 16 vCPUs (Intel Xeon).", "Together these used 2.9 vCPU-hours."]}}